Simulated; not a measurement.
{"formula": "CrI2", "space_group": "C2/m", "property": "orbital make-up of the electronic states", "method": {"name": "r²SCAN+U+rVV10 (U = 1 eV on Cr), with Löwdin's projections of the states", "program": "our DFT code", "known_error": "In our tests on eleven compounds of Cr to Ni, VASP's U, which acts on other orbitals than our DFT code's, gave the d states 1 to 9 points more of the valence edge, in one made the lowest empty state another band's, and moved the d states' centre up by up to 0.4 eV and the anion's p down by up to 0.6 in the five where those were compared, while another choice of orbitals often changes a share by 10 to 60% of itself."}, "notes": ["Our DFT code projects the states on free atoms' orbitals, made orthogonal by Löwdin's method, and our own script averages over energy, so counts and shares are approximate.", "A shell's centre is the mean energy of the middle 80% of its filled states, over all its element's atoms, and its marks are the means around their 10% and 90% points. Its count includes its share of the bonds, so a formally empty shell has one too.", "Energies are from the valence-band top, and states are counted down to −17 eV. A shell may have gaps between its marks, so its centre is a mean and needn't be a level. Weight in a distant band can pull a mark far out, and the centre too.", "The U lowers the filled states of the shell that it acts on and raises the empty ones, so these figures depend on its size.", "The shares of the highest filled and the lowest empty state are means over any states that are degenerate with them. Those within 0.3 eV can differ, since a flatter band nearby can outweigh that state.", "The rest of the states lies in shells that aren't named, such as most elements' outer s, or in no orbital, as between the atoms. Most metals' empty p shells aren't projected on, so their neighbours' counts and shares take in part of that weight.", "These states are calculated without spin–orbit coupling, which would split I 5p.", "The remaining notes are on the crystal's structure and ground state.", "In our tests on five chlorides and bromides, the gap in r²SCAN with a U was up to 1.5 eV too narrow.", "r²SCAN+U+rVV10 can choose the wrong magnetic order, or give one to a crystal that really has none."], "caution": "The crystal's structure or ground state is in some doubt; see the notes after the results.", "structure": {"cell": {"a": 7.546, "b": 3.946, "c": 7.519, "beta": 115.26}, "sites": [["Cr", "2a", 0, 0, 0], ["I", "4i", 0.2662, 0, 0.7567]], "relaxed_in": "r²SCAN+U+rVV10 (U = 1 eV on Cr)", "starting_structure": "a calculated one from the Materials Project"}, "values": {"filled_shells": {"Cr 3d": {"electrons_per_atom": 4.7, "centre_eV": -1.86, "lower_mark_eV": -3.6, "upper_mark_eV": -0.5}, "I 5p": {"electrons_per_atom": 5.4, "centre_eV": -2.71, "lower_mark_eV": -4.2, "upper_mark_eV": -1.1}}, "shares_within_0.3_eV_of_the_valence_band_top_percent": {"Cr 3d": 55, "I 5p": 41, "the rest": 4}, "shares_within_0.3_eV_of_the_conduction_band_bottom_percent": {"Cr 3d": 60, "I 5p": 35, "the rest": 5}, "shares_of_the_highest_filled_state_percent": {"Cr 3d": 49, "I 5p": 46, "the rest": 5}, "shares_of_the_lowest_empty_state_percent": {"Cr 3d": 65, "I 5p": 30, "the rest": 5}}, "ground_state": {"method": "r²SCAN+U+rVV10", "program": "our DFT code", "energy_above_hull_meV_per_atom": 0, "magnetic_order": "antiferromagnetic"}, "notes_on_the_results": {"notes": ["The remaining notes are on the crystal's structure and ground state.", "The lowest calculated mixture of competing phases rests on the fitted energy of Cr, with which that metal's compounds are usually off by 0.1 eV for each of its atoms, and seldom by over 0.3. Alloys and other metal-rich compounds of Cr are left out in r²SCAN+U+rVV10, and one of them might lower the mixture.", "The electrons with a U may settle in several states, and this is the lowest that a search found in this cell."]}, "run_times": {"this_property": ["Our DFT code, r²SCAN+U+rVV10 single point with density of states (6 atoms, 196 k-points, 1,800-point k-mesh for the density of states, spin-polarised): 34 s on 16 vCPUs (AMD EPYC)."]}}